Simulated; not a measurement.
{"formula": "Y2HfIr4Ga3", "space_group": "P-4m2", "property": "orbital make-up of the electronic states", "method": {"name": "r²SCAN, with Löwdin's projections of the states", "program": "our DFT code", "known_error": "In our tests on 61 crystals, our DFT code and VASP agreed within 0.05 eV on a centre and 1 point on a share nine times in ten, but another choice of orbitals often changes a share by 10 to 60% of itself, and typically moves a centre by 0.1 eV, or by 0.3 for an early metal's d and 0.7 for a metal's p."}, "notes": ["Our DFT code projects the states on free atoms' orbitals, made orthogonal by Löwdin's method, and our own script averages over energy, so counts and shares are approximate.", "A shell's centre is the mean energy of the middle 80% of its filled states, over all its element's atoms, and its marks are the means around their 10% and 90% points. Its count includes its share of the bonds, so a formally empty shell has one too.", "Energies are from the Fermi level, and states are counted down to −12 eV, or −17 for Y 4d, Hf 5d, Ga 4s and Ga 4p. A shell may have gaps between its marks, so its centre is a mean and needn't be a level. Weight in a distant band can pull a mark far out, and the centre too.", "Densities of states are of both spins, and are converged to about 5%, except beside narrow peaks and in dips. Those at the Fermi level are averaged over about 0.1 eV, so beside a steep edge they take in its tail.", "The rest of the states lies in shells that aren't named, such as most elements' outer s, or in no orbital, as between the atoms. Most metals' empty p shells aren't projected on, so their neighbours' counts and shares take in part of that weight.", "The d shell of Y is wide enough to take in part of the neighbours' states, so its weight in the filled states and at the Fermi level can be too high.", "These states are calculated without spin–orbit coupling, which would split Hf 5d and Ir 5d."], "structure": {"cell": {"a": 4.152, "c": 10.86}, "sites": [["Y", "2g", 0, 0.5, 0.2803], ["Hf", "1a", 0, 0, 0], ["Ir", "1c", 0.5, 0.5, 0.5], ["Ir", "1d", 0, 0, 0.5], ["Ir", "2g", 0, 0.5, 0.8524], ["Ga", "1b", 0.5, 0.5, 0], ["Ga", "2g", 0, 0.5, 0.6237]], "relaxed_in": "r²SCAN", "starting_structure": "a calculated one from the Alexandria database"}, "values": {"filled_shells": {"Y 4d": {"electrons_per_atom": 1.8, "centre_eV": -2.78, "lower_mark_eV": -6.6, "upper_mark_eV": -0.4}, "Hf 5d": {"electrons_per_atom": 2.9, "centre_eV": -2.9, "lower_mark_eV": -5.5, "upper_mark_eV": -0.5}, "Ir 5d": {"electrons_per_atom": 8.1, "centre_eV": -2.74, "lower_mark_eV": -4.5, "upper_mark_eV": -1.2}, "Ga 4s": {"electrons_per_atom": 1.1, "centre_eV": -7.3, "lower_mark_eV": -8.9, "upper_mark_eV": -2.7}, "Ga 4p": {"electrons_per_atom": 2.3, "centre_eV": -3.36, "lower_mark_eV": -5.7, "upper_mark_eV": -0.6}}, "states_at_the_fermi_level_per_eV_per_atom": 0.43, "mean_states_per_eV_per_atom_in_ranges_from_the_fermi_level": {"−1.5 to 0 eV": 0.6, "−0.3 to 0 eV": 0.48, "0 to 0.3 eV": 0.45, "0 to 1.5 eV": 0.58}, "shares_at_the_fermi_level_percent": {"Ir 5d": 29, "Ga 4p": 23, "Y 4d": 22, "Hf 5d": 12, "Ga 4s": 4, "the rest": 10}, "states_at_the_fermi_level_per_eV_per_atom_of_its_element": {"Y 4d": 0.48, "Hf 5d": 0.52, "Ir 5d": 0.3, "Ga 4s": 0.051, "Ga 4p": 0.32}}, "ground_state": {"method": "r²SCAN", "program": "our DFT code", "energy_above_hull_meV_per_atom": 66, "magnetic_order": "none"}, "notes_on_the_results": {"notes": ["Within 1.5 eV of the Fermi level the density of states, per eV and atom and averaged over about 0.1 eV, is highest (1.01) at the lower end of that range. Within 1.5 eV of the Fermi level it is lowest (0.38) at the upper end of that range."]}, "run_times": {"this_property": ["Our DFT code, r²SCAN single point with density of states (10 atoms, 324 k-points, 1,536-point k-mesh for the density of states): 56 s on 16 vCPUs (Intel Xeon)."]}}